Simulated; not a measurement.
{"formula": "La2MnPt3Ga4", "space_group": "P-4m2", "property": "plasma frequency and Fermi velocity", "method": {"name": "r²SCAN", "program": "The DFT code and BoltzTraP2 26.3.1", "known_error": "In our tests on 28 metals, its plasma frequencies missed the measured ones by 13% in the median and were mostly too high, most of all in the magnets Fe and FeSn, at 1.7 and 2.6 times the measured."}, "notes": ["BoltzTraP2 interpolated the bands from 1616 irreducible k-points. The sums over the Fermi surface are at 300 K, without spin–orbit coupling, averaged over magnetic domains. The plasma frequency is Drude's, unscreened. All electrons are taken to have one mean free path λ, which isn't calculated. Correlations that make electrons heavier are left out.", "These are the figures of the magnetic order that is given, and can change much with that order.", "The remaining notes are on the crystal's structure and ground state.", "r²SCAN can give a metal moments that are too large, or that the real one lacks, and can choose the wrong order."], "structure": {"cell": {"a": 4.274, "c": 10.754}, "sites": [["La", "2g", 0, 0.5, 0.2557], ["Mn", "1a", 0, 0, 0], ["Pt", "1b", 0.5, 0.5, 0], ["Pt", "2g", 0, 0.5, 0.6297], ["Ga", "1c", 0.5, 0.5, 0.5], ["Ga", "1d", 0, 0, 0.5], ["Ga", "2g", 0, 0.5, 0.8645]], "relaxed_in": "r²SCAN", "starting_structure": "a calculated one from the Alexandria database"}, "values": {"plasma_frequency_eV": 3.13, "rms_fermi_velocity_1e5_m_per_s": 3.45, "resistivity_times_mean_free_path_1e-16_ohm_m2": 19.6, "lowest_plasma_frequency_eV": 2.03, "highest_plasma_frequency_eV": 3.55, "resistivity_times_mean_free_path_along_best_axis_1e-16_ohm_m2": 15.4, "resistivity_times_mean_free_path_along_worst_axis_1e-16_ohm_m2": 43.3}, "ground_state": {"method": "r²SCAN", "program": "dft", "energy_above_hull_meV_per_atom": 23, "magnetic_order": "antiferromagnetic"}, "notes_on_the_results": {"notes": ["The plasma frequency is 3.55 eV in the ab plane and 2.03 along c, with a root mean square of 3.13. On their own k-mesh, these sums have 0.62 states per eV and atom at the Fermi level.", "The resistivity times λ is 15.4 × 10⁻¹⁶ Ω m² in the ab plane and 43.3 along c, with a harmonic mean of 19.6."]}, "run_times": {"this_property": ["r²SCAN single point with band energies, 14 runs (20 atoms, 256 k-points, spin-polarised): from 82 s (bands at 46 k-points) to 5.2 min (bands at 320 k-points) on 16 vCPUs (AMD EPYC), summing to 56 min.", "BoltzTraP2, band interpolation and Boltzmann transport, 5 runs (20 atoms, 28 bands): from 5 s (46 irreducible k-points) to 23 s (1,616 irreducible k-points) on 4 vCPUs (AMD EPYC), summing to 49 s.", "Together these used 15 vCPU-hours."]}}